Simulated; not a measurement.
{"formula": "La4PSe3", "space_group": "I4/mmm", "property": "relaxed structure and formation energy", "method": {"name": "r²SCAN+rVV10", "program": "dft"}, "notes": ["A learned potential took the relaxation's first steps, and DFT finished it. No distortion of lower symmetry was looked for, except any that an order of spins or orbitals brings, so the crystal may be unstable against one.", "The hull is built from a list of measured and predicted phases of these elements, in the same method. Most of those were relaxed by a learned potential and then loosely by DFT, which in a few left the potential's cell as it was.", "The states at the Fermi level are averaged over about 0.1 eV.", "A label such as La1 counts that element's sites, in the structure's order.", "The formation energy is relative to double hcp La, black P (measured enthalpies usually start from red P or else from white P, which lies higher) and trigonal Se."], "structure": {"cell": {"a": 6.069, "c": 12.139}, "sites": [["La", "4c", 0, 0.5, 0], ["La", "4e", 0, 0, 0.2412], ["P", "2a", 0, 0, 0], ["Se", "2b", 0, 0, 0.5], ["Se", "4d", 0, 0.5, 0.25]], "relaxed_in": "r²SCAN+rVV10", "before_relaxation": {"source": "a calculated one, made by putting other elements into a structure from the Materials Project or the Crystallography Open Database and relaxing it with the learned potential PET-OMat", "space_group": "I4/mmm", "cell": {"a": 6.087, "c": 12.193}, "sites": [["La", "4c", 0, 0.5, 0], ["La", "4e", 0, 0, 0.2404], ["P", "2a", 0, 0, 0], ["Se", "2b", 0, 0, 0.5], ["Se", "4d", 0, 0.5, 0.25]]}}, "values": {"formation_energy_eV_per_atom": -2.2, "energy_above_hull_meV_per_atom": 11, "cohesive_energy_eV_per_atom": 5.77, "band_gap_eV": 0.0, "states_at_fermi_level_per_eV_per_atom": 0.48, "unenhanced_sommerfeld_coefficient_mJ_per_K2_per_mol_of_atoms": 1.13, "density_g_per_cm3": 6.12, "volume_Å3_per_atom": 27.94, "magnetic_order": "none", "dimensions_of_bonding": 3, "is_polar": false, "nearest_neighbours_Å": {"La–P": 2.93, "La–Se": 3.03}, "neighbours": {"La1": "2 P at 3.03 Å and 4 Se at 3.03 Å [LaP₂Se₄ octahedron]", "La2": "1 P at 2.93 Å and 5 Se (4 at 3.04 and 1 at 3.14 Å) [LaPSe₅ octahedron]", "P": "6 La (2 at 2.93 and 4 at 3.03 Å)", "Se1": "6 La (4 at 3.03 and 2 at 3.14 Å)", "Se2": "6 La (2 at 3.03 and 4 at 3.04 Å)"}, "lowest_mixture_of_other_formulas": [{"formula": "La6PSe5", "space_group": "C2/m", "share_of_atoms": 0.5, "formation_energy_eV_per_atom": -2.236, "structure_is_from": "Alexandria"}, {"formula": "La3PSe2", "space_group": "C2/m", "share_of_atoms": 0.5, "formation_energy_eV_per_atom": -2.187, "structure_is_by_analogy": true}], "energy_above_that_mixture_meV_per_atom": 11}, "notes_on_the_results": {"notes": ["Through its 2 P and 4 Se, La1 shares edges with 12 La, and corners with 6 La (La–Se/P–La 180°). Through its 1 P and 5 Se, La2 shares edges with 12 La, and corners with 6 La (La–P/Se–La 176 to 180°).", "Another structure of this formula, one from OQMD in space group Cmmm, lies 9 meV per atom below the crystal. That structure has a formation energy of −2.210 eV per atom and 28.0 Å³ per atom, and is listed with 8 atoms in its primitive cell. On its own mesh of k-points, that structure's gap is zero in r²SCAN+rVV10.", "No lower state came from starting with parallel spins."], "on_the_method": {"known_error": "On compounds with a large volume per atom in our tests, it missed measured formation enthalpies by 0.06 eV per atom and volumes by 1.7% on average. Its competing phases and elements may have used any of our builds. Put on one zero, their energies agreed within 0.13 meV per atom in nine of ten, but about one magnetic run in fifty ended in another state."}}, "run_times": {"relaxation_and_ground_state": ["r²SCAN+rVV10 single point, 5 runs (8 atoms): from 8 s (147 k-points, light settings) to 16 s (392 k-points) on 4 vCPUs (AMD EPYC), summing to 61 s.", "r²SCAN+rVV10 relaxation (8 atoms, 200 k-points, 5 steps): 10 s on 16 vCPUs (AMD EPYC).", "r²SCAN+rVV10 single point with band energies (8 atoms, 200 k-points, bands at 112 k-points): 10 s on 16 vCPUs (AMD EPYC).", "Together these used 9.4 vCPU-minutes."]}}